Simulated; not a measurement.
{"formula": "BaAg6Sb2", "space_group": "P4/mmm", "property": "relaxed structure and formation energy", "method": {"name": "r²SCAN", "program": "dft", "known_error": "On compounds other than oxides and halides in our tests, it missed measured formation enthalpies by 0.06 eV per atom and volumes by 1.6% on average. Its competing phases and elements may have used any of our builds. Put on one zero, their energies agreed within 0.13 meV per atom in nine of ten, but about one magnetic run in fifty ended in another state."}, "notes": ["A learned potential took the relaxation's first steps, and DFT finished it. No distortion of lower symmetry was looked for, except any that an order of spins or orbitals brings, so the crystal may be unstable against one.", "The values with spin–orbit coupling rest on a further run, with no atom moved. All the others leave it out.", "The hull is built from a list of measured and predicted phases of these elements, in the same method. Most of those were relaxed by a learned potential and then loosely by DFT, which in a few left the potential's cell as it was.", "In our tests the cohesive energies of 22 transition metals missed by 0.4 eV per atom on average, and a compound carries its elements' errors in proportion.", "The states at the Fermi level are averaged over about 0.1 eV.", "A label such as Ag1 counts that element's sites, in the structure's order.", "The formation energy is relative to bcc Ba, fcc Ag and rhombohedral Sb.", "Our list of phases has no other structure of this formula, so none was compared."], "values": {"formation_energy_eV_per_atom": -0.285, "energy_above_hull_meV_per_atom": 39, "cohesive_energy_eV_per_atom": 2.99, "band_gap_eV": 0.0, "states_at_fermi_level_per_eV_per_atom": 0.24, "unenhanced_sommerfeld_coefficient_mJ_per_K2_per_mol_of_atoms": 0.56, "density_g_per_cm3": 8.06, "volume_Å3_per_atom": 23.52, "magnetic_order": "none", "formation_energy_with_spin_orbit_eV_per_atom": -0.284, "band_gap_with_spin_orbit_eV": 0.0, "states_at_fermi_level_with_spin_orbit_per_eV_per_atom": 0.25, "dimensions_of_bonding": 3, "is_polar": false, "nearest_neighbours_Å": {"Ag–Sb": 2.8, "Ag–Ag": 2.85, "Ba–Sb": 3.71}, "neighbours": {"Ba": "8 Sb at 3.71 Å and 8 Ag at 3.96 Å", "Ag1": "12 Ag (8 at 2.85 and 4 at 3.32 Å) [distorted cuboctahedron]", "Ag2": "12 Ag (8 at 2.85 and 4 at 3.32 Å) and 2 Sb at 3.15 Å", "Ag3": "2 Sb at 2.80 Å, 9 Ag (4 at 2.85, 1 at 3.23 and 4 at 3.32 Å) and 2 Ba at 3.96 Å", "Sb": "5 Ag (4 at 2.80 and 1 at 3.15 Å), 1 Sb at 3.32 Å and 4 Ba at 3.71 Å"}, "lowest_mixture_of_other_formulas": [{"formula": "BaAg2Sb2", "space_group": "C2/m", "share_of_atoms": 0.556, "formation_energy_eV_per_atom": -0.583, "structure_is_from": "our own calculations"}, {"formula": "Ag", "share_of_atoms": 0.444}], "energy_above_that_mixture_meV_per_atom": 39}, "structure": {"cell": {"a": 4.692, "c": 9.617}, "sites": [["Ba", "1a", 0, 0, 0], ["Ag", "1b", 0, 0, 0.5], ["Ag", "1d", 0.5, 0.5, 0.5], ["Ag", "4i", 0, 0.5, 0.3319], ["Sb", "2h", 0.5, 0.5, 0.1725]], "relaxed_in": "r²SCAN", "before_relaxation": {"source": "a calculated one, made by putting other elements into a structure from the Materials Project or the Crystallography Open Database and relaxing it with the learned potential PET-OMat", "space_group": "P4/mmm", "cell": {"a": 4.677, "c": 9.821}, "sites": [["Ba", "1a", 0, 0, 0], ["Ag", "1b", 0, 0, 0.5], ["Ag", "1d", 0.5, 0.5, 0.5], ["Ag", "4i", 0, 0.5, 0.3287], ["Sb", "2h", 0.5, 0.5, 0.1665]]}}, "notes_on_the_results": {"notes": ["The relaxed crystal is itself among the listed phases, one from Alexandria.", "No lower state came from starting with parallel or opposed spins."]}, "run_times": {"relaxation_and_ground_state": ["The learned potential PET-MAD, first guess at the structure, which DFT may not use (9 atoms): 13 s on 4 vCPUs (AMD EPYC).", "r²SCAN single point, 9 runs: from 10 s (9 atoms, 144 k-points, light settings) to 46 s (18 atoms, 72 k-points, spin-polarised, light settings) on 4 vCPUs (AMD EPYC), summing to 3.5 min.", "r²SCAN single point, 2 runs (18 atoms, 72 k-points, spin-polarised, light settings): 13 to 20 s each on 16 vCPUs (AMD EPYC).", "r²SCAN relaxation (9 atoms, 192 k-points, 5 steps): 25 s on 4 vCPUs (AMD EPYC).", "r²SCAN single point with band energies (9 atoms, 196 k-points, bands at 121 k-points): 10 s on 16 vCPUs (AMD EPYC).", "r²SCAN single point with density of states (9 atoms, 108 k-points, 864-point k-mesh for the density of states): 29 s on 4 vCPUs (AMD EPYC).", "r²SCAN+SOC single point with density of states (9 atoms, 108 k-points, 864-point k-mesh for the density of states): 34 s on 16 vCPUs (AMD EPYC).", "Together these used 39 vCPU-minutes."]}}